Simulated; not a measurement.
{"film": "amorphous In–Zn oxide (In:Zn = 1:2)", "defect": "one H in an oxygen vacancy", "method": "Plane-wave PAW DFT in VASP 6.6.1, with the potentials In_d, Ga_d_GW, Zn, O and H, at 450 eV, in a periodic amorphous cell of about 72 metal atoms, made self-consistent at the one k-point (¼, ¼, ¼). Each run begins with a rough one in PBEsol, which in a charged cell gives a BRMIX warning, as it starts from neutral atoms. Every run is a single point at a structure that r²SCAN relaxed in our DFT code, in a cell that a learned potential had quenched. A defect's structure is a minimum from a search about one site. It needn't be the lowest there, nor its charge the stable one. The cell has one defect for about 100 O, and a uniform background cancels any charge. Its O are matched to the perfect film's by the least movement, which also names any vacant site, and a distance from the defect is from the nearest of that site and its H. r²SCAN and LAK are meta-GGAs, and HSE06 is a screened hybrid. A shift is a core electron's binding energy, as XPS sees it, less its element's mean in the perfect cell. An initial-state shift has no hole, and is that of the depth of r²SCAN's 1s level, for the metals too. A shift with the hole comes from the cost in total energy of taking an electron from one atom's O 1s, In 3d, Ga 2p or Zn 2p shell and out of the cell, while the valence electrons relax, without spin, and the atoms and the other core electrons are held. That cost less the 1s level's depth is set against its mean over eight O, or two atoms of that metal, drawn at random from the perfect cell, and the difference is added to the initial-state shift. A defect's cell is aligned with the perfect one on the levels of the half of the atoms that lie furthest from the defect. The atoms described are any hydroxyl's O, the nearest metal to any H on metal and, where electrons are trapped, the nearby metal or pair of metals whose spheres gain most s electrons in r²SCAN. Beside an H, those must also match the metals that hold the electrons in our DFT code. If that leaves no O or no metal, the most changed one is added, which is that within 4 Å whose 1s level the defect moves most, up or down. In, Ga and Zn count as bonded to O within 2.65, 2.35 and 2.5 Å, and to H within 2.45, 2.2 and 2.25, and H to O within 1.3.", "film's_making": "The film is modelled by 7 cubic, periodic and stoichiometric cells of 156 atoms, with no surface and no hydrogen of their own. A learned potential cooled each from a melt, at 10 K/ps from 1,900 to 700 K, at no pressure. 1 more of this film's cells was dropped for beginning to crystallise. r²SCAN relaxed the cells to zero pressure, though a cube keeps a shear stress of about 1 GPa, and aged them: it put a vacancy (neutral, and +2) or a proton at each O, or a hydride beside each metal atom, relaxed, undid that and relaxed again, and kept any form that was over 0.04 eV lower with no O–O or metal–metal bond. A wider search can still find lower ones. A sputtered or ALD film isn't made so, and its structure may differ.", "known_errors": "An initial-state shift can have the wrong sign beside a defect: in our first 450 or so defects, r²SCAN's hole added 0.4 to 1.0 eV at a hydroxyl, and took 0.3 to 1.0 eV from a metal with trapped electrons, 0.2 ± 0.1 from a hydride's metal and 0.1 ± 0.2 from an O beside a vacancy. Beside a charged defect that was alone, with no free carriers, the shifts would be roughly 0.2 eV higher for each positive charge and lower for each negative one, which can be 100% of them, and that isn't added. The few drawn atoms leave the zero of the shifts with a hole unsure by about 0.04 eV, or 8% of a shift of 0.5 eV. In five defects' cells, a cutoff of 600 eV or four k-points moved r²SCAN's shifts by at most 0.01 eV, or 2% of their mean size. Between gases, such shifts were within about 5% of those of PySCF with all electrons, though each metal had only two or three gases. No larger cell was tried, and no second code has repeated a film.", "lab_check": "Against hydroxyls' measured O 1s shifts in eight crystalline hydroxides and oxyhydroxides, r²SCAN's were 14% (0.16 eV) off on average, mostly too small, which passes our bar of 25%. LAK's and HSE06's were 12% off. In amorphous InGaZnO₄, ZnGa₂O₄ and ZnAl₂O₄, seven separations of O 1s from a metal's line, less the same in that metal's own oxide, were 92% (0.23 eV) off in r²SCAN, which misses that bar, though the sources themselves scatter by 0.1 to 0.3 eV. The shifts of metal–metal bonds in GaSe and InSe had the right sign and were 33% too small, but are too few for a test. No shift at a vacancy or a hydride was checked.", "series": "XPS shifts: single H atoms in oxygen vacancies in amorphous In–Zn oxide (In:Zn = 1:2)", "cell": {"name": "cell 6, site 117", "atoms_with_no_defect": "In24 Zn48 O84", "side_Å": 12.61, "film's_density_g/cm³": 6.17}, "charge": "−1", "hydrogen_is": "H on metal", "metals_about_the_vacant_site_in_the_perfect_film": "In2Zn2", "atoms_within_4_Å_of_the_defect_or_described_below,_by_their_numbers_in_this_cell,_xyz_in_Å": "the vacant site: 0.26 -0.03 -0.24; H 155: 0.00 0.00 0.00; Zn 53: -1.63 0.32 -0.07; In 17: 1.15 0.74 1.53; Zn 64: 0.95 1.61 -1.80; O 84: 2.13 1.58 -0.12; In 15: 0.80 -2.45 -0.15; O 73: 1.74 -1.45 1.57; O 152: 0.35 -2.00 -2.29; O 98: -2.35 -1.22 -1.09; O 82: -2.34 -0.40 1.62; Zn 66: -1.12 -0.83 -2.63; O 89: -0.54 1.00 -2.91; O 110: -0.78 -2.64 1.29; O 88: 0.09 2.62 1.64; O 72: -2.20 2.04 -0.76; O 153: 0.11 0.48 3.43; In 13: -1.09 -1.18 3.10; O 116: 2.45 0.91 -2.83; O 104: 0.35 3.37 -1.18; In 18: 2.46 -1.22 -2.79; O 93: 2.70 -2.48 -1.15; In 6: -2.80 -2.45 0.67; In 16: -1.18 3.59 0.33; In 3: 3.97 0.85 -0.98; Zn 56: 1.93 3.54 0.07", "about_this_form": ["In r²SCAN this form's highest filled level lies over the conduction edge or within 0.3 eV of it, so in a larger cell the band may take its electrons.", "Its H is bonded as at charge +1, and metals nearby trap the two further electrons. Except in Ga-rich films with no In, such forms nearly always lie over their site's form at +1 in HSE06, even with the Fermi level at the conduction edge.", "The film doesn't go back once this defect is undone, so its changes include a lasting rearrangement."], "atoms": [{"line": "O 1s of atom 116", "is": "the most changed O within 4 Å", "neighbours_(and_how_many_O_each_metal_has)": "Zn at 1.95 Å (4 O), Zn at 2.04 Å (4 O), In at 2.13 Å (5 O), In at 2.39 Å (3 O)", "from_the_defect_Å": 3.52, "in_the_perfect_film": "Zn at 1.98 Å (4 O), Zn at 2.10 Å (4 O), In at 2.11 Å (5 O), In at 2.15 Å (5 O)", "moved_from_there_Å": 0.22, "initial-state_shift_in_r²SCAN_eV": -0.04, "of_which_the_change_from_the_perfect_film_eV": -0.47, "shift_with_the_hole_eV": {"r²SCAN": -0.21, "LAK": -0.21, "HSE06": -0.25}}, {"line": "Zn 2p of atom 53", "is": "the nearest metal to an H on metal", "neighbours": "O at 1.94, 1.97 and 1.98 Å; H at 1.66 Å; nearest metal Zn at 2.86 Å", "from_the_defect_Å": 1.66, "in_the_perfect_film": "O at 1.96, 1.96, 1.99 and 1.99 Å; nearest metal Zn at 2.91 Å", "moved_from_there_Å": 0.1, "initial-state_shift_in_r²SCAN_eV": 0.64, "of_which_the_change_from_the_perfect_film_eV": 0.63, "shift_with_the_hole_eV": {"r²SCAN": 0.27, "LAK": 0.25, "HSE06": 0.26}}, {"line": "In 3d of atom 3", "is": "a metal with a share of the trapped electrons", "neighbours": "O at 2.11, 2.16 and 2.39 Å; nearest metal In at 3.10 Å", "from_the_defect_Å": 3.88, "in_the_perfect_film": "O at 2.05, 2.11, 2.13, 2.13 and 2.39 Å; nearest metal Zn at 2.97 Å", "moved_from_there_Å": 1.45, "s_electrons_gained_in_r²SCAN": 0.19, "initial-state_shift_in_r²SCAN_eV": 0.25, "of_which_the_change_from_the_perfect_film_eV": 0.07, "shift_with_the_hole_eV": {"r²SCAN": -0.61, "LAK": -0.62, "HSE06": -0.72}}], "other_atoms_within_4_Å": {"columns": "the atom (and its neighbours), its distance from the defect in Å, its initial-state shift in r²SCAN, and the change in that from the perfect film, in eV", "rows": ["In 17 (5 O and 1 H, was 6 O) 2.06 -0.02 0.16", "Zn 64 (4 O) 2.36 -0.01 0.20", "O 84 (In2Zn2) 2.47 -0.21 -0.07", "In 15 (5 O, was 6 O) 2.48 0.34 0.36", "O 73 (In4) 2.73 0.10 0.19", "O 152 (In2Zn2) 2.84 0.16 0.29", "O 98 (In2Zn2) 2.87 -0.10 0.04", "O 82 (In2Zn2) 2.87 0.02 0.07", "Zn 66 (4 O) 2.88 -0.12 0.14", "O 89 (Zn4) 2.97 -0.08 0.21", "O 110 (In3Zn) 3.04 -0.43 0.10", "O 88 (In2Zn, was In2Zn2) 3.09 -0.41 -0.27", "O 72 (InZn3) 3.10 0.23 -0.04", "O 153 (In3Zn) 3.46 -0.04 0.06", "In 13 (5 O) 3.49 0.07 0.12", "O 104 (InZn3) 3.52 -0.24 -0.17", "In 18 (5 O) 3.57 -0.14 0.08", "O 93 (In3) 3.58 -0.46 0.01", "In 6 (6 O) 3.78 -0.09 0.04", "In 16 (5 O) 3.79 -0.11 -0.17", "Zn 56 (4 O, was 5 O) 3.95 -0.28 -0.04"]}, "initial-state_shifts_in_r²SCAN_of_the_cell's_83_O": {"mean_change_from_the_perfect_film_of_the_13_within_4_Å_eV": 0.0, "greatest_eV": {"here": 0.63, "at_the_same_sites_in_the_perfect_film": 0.61}, "number_over_+0.8_eV": {"here": 0, "at_the_same_sites_in_the_perfect_film": 0}}, "rough_addition_to_the_shifts_beside_the_defect_if_it_were_alone,_with_no_background_or_free_carriers,_as_a_point_charge_in_the_film's_calculated_static_permittivity_eV": -0.19, "mean_seconds_for_one_hole_on_16_vCPUs,_with_the_last_two_starting_from_r²SCAN's_orbitals": {"the start in PBEsol": 236, "r²SCAN": 338, "LAK": 406, "HSE06": 1975}, "run_times": ["r²SCAN ground state, with core levels and field gradients, in VASP, 2 runs (156 atoms): 397 to 427 s each on 16 vCPUs (AMD EPYC, Intel Xeon).", "single points with a core hole in r²SCAN, then LAK, then HSE06, in VASP, 3 runs (156 atoms): 2,718 to 3,235 s each on 16 vCPUs (AMD EPYC, Intel Xeon).", "LAK ground state, with core levels and field gradients, in VASP (156 atoms): 908 s on 16 vCPUs (AMD EPYC).", "HSE06 ground state, with core levels and field gradients, in VASP (156 atoms): 2,824 s on 16 vCPUs (AMD EPYC)."]}